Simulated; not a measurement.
{"formula": "BeSe", "space_group": "P-3m1", "property": "electric field gradients and quadrupole couplings", "method": {"name": "r²SCAN+rVV10", "program": "dft", "known_error": "In our tests on 74 crystals, 83 quadrupole couplings of various elements lay typically 10% from the measured ones, and within 25% four times in five, though small ones can be far off."}, "notes": ["The gradients are for atoms at rest. Vzz is the tensor's principal value of largest size. A coupling is the size of eQVzz/h, for the isotope's tabulated quadrupole moment Q (Stone, IAEA, INDC(NDS)-0833, 2021).", "The remaining notes are on the crystal's structure and ground state.", "The gap in r²SCAN+rVV10 is typically 20 to 30% too narrow, by our tests."], "structure": {"cell": {"a": 3.644, "c": 6.414}, "sites": [["Be", "2d", "1/3", "2/3", 0.124], ["Se", "2d", "1/3", "2/3", 0.7634]], "relaxed_in": "r²SCAN+rVV10", "starting_structure": "a calculated one from the Alexandria database"}, "values": {"sites": {"Be": {"Vzz_1e21_V_per_m2": 0.1, "asymmetry": 0.0, "Vzz_axis": "along c (towards a neighbouring Se)", "isotope": "9Be", "quadrupole_coupling_size_MHz": 0.127, "highest_NQR_line_MHz": 0.064}, "Se": {"Vzz_1e21_V_per_m2": 0.56, "asymmetry": 0.0}}}, "ground_state": {"method": "r²SCAN+rVV10", "program": "dft", "energy_above_hull_meV_per_atom": 110, "magnetic_order": "none"}, "notes_on_the_results": {"notes": ["The remaining notes are on the crystal's structure and ground state.", "The crystal's relaxation began in space group C2/m with 4 atoms in the primitive cell, and ended within 0.03 Å of the higher symmetry of space group P-3m1.", "The crystal lies 110 meV per atom above another structure of this formula, one from the Materials Project in space group F-43m."]}, "run_times": {"this_property": ["r²SCAN+rVV10 single point with electric field gradients (4 atoms, 500 k-points): 6 s on 4 vCPUs (AMD EPYC)."]}}